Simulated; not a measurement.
{"formula": "LuCo3B2", "space_group": "P6/mmm", "property": "sound speeds, the Debye temperature, and rough estimates of the thermal conductivity", "method": {"name": "Christoffel's equation for sound, starting from the crystal as relaxed in MS2", "program": "VASP 6.6.1", "run_in": "MS2", "by_quantity": ["Debye temperature, longitudinal speed of sound, transverse speed of sound: MS2, from the elastic constants"], "in_general": "The elastic constants, from strained cells in the ground state's own method, give the speeds and the Debye temperature. Cahill's model gives the conductivity of a glass, and Slack's formula a rough one for the crystal, with no scattering calculated and the anharmonicity guessed from Poisson's ratio. In our test on 51 measured crystals, with r²SCAN's elastic constants, Slack's was typically off by a factor of 2.6, either way. The ground state's own program gives the stresses. Our own scripts fit the elastic constants to them, and apply the published formulas.", "caveats": ["In our tests on magnetic metals, MS2's runs in VASP on one structure settled in states up to 0.17 eV per atom apart."]}, "structure": {"cell": {"a": 4.976, "c": 2.921}, "sites": [["Lu", "1a", 0, 0, 0], ["Co", "3g", 0.5, 0, 0.5], ["B", "2c", "1/3", "2/3", 0]], "relaxed_in": "MS2", "starting_structure": "a measured one from the Crystallography Open Database"}, "values": {"longitudinal_sound_speed_of_a_polycrystal_in_km/s": 6.44, "shear_sound_speed_of_a_polycrystal_in_km/s": 3.85, "Debye_mean_of_the_sound_speeds_in_km/s": 4.25, "highest_sound_speed_in_any_direction_in_km/s": 6.56, "lowest_sound_speed_in_any_direction_in_km/s": 3.51, "acoustic_impedance_of_a_polycrystal_in_MRayl": 63.8, "Debye_temperature_from_the_elastic_constants_in_K": 580, "least_lattice_thermal_conductivity_at_300_K_by_Cahill's_model_in_W/(m_K)": 1.34, "lattice_thermal_conductivity_at_300_K_by_Slack's_formula_in_W/(m_K)": null}, "notes_on_the_results": {"notes": ["Sound, from the elastic constants by VASP's MS2: in a polycrystal 6.44 km/s lengthwise and 3.85 in shear, from a bulk modulus of 215 GPa, a shear modulus of 147 GPa and a density of 9.90 g/cm³. Its acoustic impedance is 63.8 MRayl.", "The three waves' speeds in km/s are 6.44, 4.01 and 3.96 along a; 6.01, 4.01 and 4.01 along c. Over all directions they range from 3.51 to 6.56.", "Debye temperature: 580 K, from a mean speed of 4.25 km/s, which is over the single crystal's directions and weights the slowest waves most.", "Cahill's model gives 1.34 W/(m K) at 300 K for the conductivity that its lattice would have as a glass, which is roughly the least that it could have.", "In MS2 it is a metal, whose electrons carry and scatter heat, so Slack's estimate is left out."], "on_the_method": {"caveats": ["Its ground state is ferrimagnetic by opposed spins, unequal in size or number, on sites that are all alike in the starting structure."]}}, "run_times": {"this_calculation": ["The learned potential PET-OMat, finite-difference Hessian to precondition DFT's relaxation, 7 runs (6 atoms): 11 to 14 s each on 4 vCPUs (AMD EPYC), summing to 86 s.", "VASP, MS2 relaxation in a fixed cell for the elastic constants, 7 runs (6 atoms, 4,508 k-points, spin-polarised): from 26 min (2 steps) to 2.5 h (3 steps) on 32 vCPUs, summing to 12 h.", "Together these used 385 vCPU-hours."]}}